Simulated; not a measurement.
{"formula": "V2Rh3Pt3", "space_group": "Pm", "property": "orbital make-up of the electronic states", "method": {"name": "r²SCAN, with Löwdin's projections of the states", "program": "our DFT code", "known_error": "In our tests on 61 crystals, our DFT code and VASP agreed within 0.05 eV on a centre and 1 point on a share nine times in ten, but another choice of orbitals often changes a share by 10 to 60% of itself, and typically moves a centre by 0.1 eV, or by 0.3 for an early metal's d and 0.7 for a metal's p."}, "notes": ["Our DFT code projects the states on free atoms' orbitals, made orthogonal by Löwdin's method, and our own script averages over energy, so counts and shares are approximate.", "A shell's centre is the mean energy of the middle 80% of its filled states, over all its element's atoms, and its marks are the means around their 10% and 90% points. Its count includes its share of the bonds, so a formally empty shell has one too.", "Energies are from the Fermi level, and states are counted down to −12 eV, or −17 for V 3d. A shell may have gaps between its marks, so its centre is a mean and needn't be a level. Weight in a distant band can pull a mark far out, and the centre too.", "Densities of states are of both spins, and are converged to about 5%, except beside narrow peaks and in dips. Those at the Fermi level are averaged over about 0.1 eV, so beside a steep edge they take in its tail.", "The rest of the states lies in shells that aren't named, such as most elements' outer s, or in no orbital, as between the atoms. Most metals' empty p shells aren't projected on, so their neighbours' counts and shares take in part of that weight.", "These states are calculated without spin–orbit coupling, which would split Pt 5d."], "caution": "The crystal's structure or ground state is in some doubt; see the notes after the results.", "structure": {"cell": {"a": 5.438, "b": 4.348, "c": 5.46, "beta": 119.63}, "sites": [["V", "1a", 0, 0, 0], ["V", "1b", 0.3322, 0.5, 0.6805], ["Rh", "1a", 0.0037, 0, 0.5118], ["Rh", "1a", 0.5004, 0, 1.0032], ["Rh", "1b", 0.8395, 0.5, 0.6785], ["Pt", "1a", 0.502, 0, 0.5132], ["Pt", "1b", 0.3309, 0.5, 0.1728], ["Pt", "1b", 0.8374, 0.5, 0.1767]], "relaxed_in": "r²SCAN", "starting_structure": "a calculated one from the Open Quantum Materials Database"}, "values": {"filled_shells": {"V 3d": {"electrons_per_atom": 3.8, "centre_eV": -2.49, "lower_mark_eV": -5.7, "upper_mark_eV": -0.5}, "Rh 4d": {"electrons_per_atom": 8.2, "centre_eV": -3.16, "lower_mark_eV": -5.8, "upper_mark_eV": -1.0}, "Pt 5d": {"electrons_per_atom": 8.8, "centre_eV": -4.25, "lower_mark_eV": -6.3, "upper_mark_eV": -1.5}}, "states_at_the_fermi_level_per_eV_per_atom": 0.83, "mean_states_per_eV_per_atom_in_ranges_from_the_fermi_level": {"−1.5 to 0 eV": 0.86, "−0.3 to 0 eV": 0.79, "0 to 0.3 eV": 0.81, "0 to 1.5 eV": 1.34}, "shares_at_the_fermi_level_percent": {"Rh 4d": 43, "Pt 5d": 29, "V 3d": 24, "the rest": 5}, "states_at_the_fermi_level_per_eV_per_atom_of_its_element": {"V 3d": 0.8, "Rh 4d": 0.95, "Pt 5d": 0.64}}, "ground_state": {"method": "r²SCAN", "program": "our DFT code", "energy_above_hull_meV_per_atom": 1, "magnetic_order": "ferrimagnetic", "kind_of_order_is_decided_in_this_method": false}, "notes_on_the_results": {"notes": ["Within 1.5 eV of the Fermi level the density of states, per eV and atom and averaged over about 0.1 eV, is highest (1.87) at +1.05 eV. It stays above half of that from +0.28 to +1.48 eV. Within 1.5 eV of the Fermi level it is lowest (0.62) at −0.40 eV.", "The remaining notes are on the crystal's structure and ground state.", "DFT often gives a metal weak moments that the real one lacks, so this one's may not be real."]}, "run_times": {"this_property": ["Our DFT code, r²SCAN single point with density of states (8 atoms, 8×8×8 k-mesh, 2,940-point k-mesh for the density of states, spin-polarised): 3.2 min on 16 vCPUs (AMD EPYC)."]}}